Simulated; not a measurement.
{"formula": "ThRhAl", "space_group": "P-62m", "property": "core-level binding energy in X-ray photoemission", "of": {"line": "Al 2p3/2"}, "method": {"name": "HSE06 without the valence electrons' spin–orbit coupling, with a core electron lifted to the Fermi level on one atom in a supercell of 72 atoms, and the valence electrons relaxed (ΔSCF)", "program": "dft", "known_error": "In our tests without moments, this calculation in HSE06 missed 25 measured lines of B to Ti by 0.45 eV on average, mostly on the low side."}, "notes": ["The energies are the calculation's own, with no measured line to set their scale. In the supercell, the DFT code's search for a lower state of the electrons was off. Satellites, vibrations and surfaces are left out."], "values": {"binding_energy_from_the_fermi_level_eV": 72.08, "counted_from": "the Fermi level"}, "structure": {"cell": {"a": 7.157, "c": 4.163}, "sites": [["Th", "3f", 0.4204, 0, 0], ["Rh", "1a", 0, 0, 0], ["Rh", "2d", "1/3", "2/3", 0.5], ["Al", "3g", 0.7732, 0, 0.5]], "relaxed_in": "r²SCAN", "starting_structure": "a calculated one from the Materials Project"}, "ground_state": {"method": "r²SCAN", "program": "dft", "energy_above_hull_meV_per_atom": 0, "magnetic_order": "none"}, "notes_on_the_results": {"notes": ["The same calculation in plain r²SCAN gives 73.61 eV. Part of that difference is the core's own, and alike in all of the element's crystals."]}, "run_times": {"this_property": ["HSE06 single point (9 atoms, 216 k-points): 65 s on 16 vCPUs (AMD EPYC).", "HSE06 ΔSCF core-level binding energy from a ground state and a spin-polarised core-hole run (72 atoms, 3×3×3 k-mesh): 3.4 h on 32 vCPUs (AMD EPYC).", "r²SCAN single point (9 atoms, 216 k-points): 25 s on 4 vCPUs (Intel Xeon).", "r²SCAN ΔSCF core-level binding energy from a ground state and a spin-polarised core-hole run (72 atoms, 3×3×3 k-mesh): 10 min on 16 vCPUs (AMD EPYC).", "Together these used 113 vCPU-hours."]}}